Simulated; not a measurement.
{"formula": "Sr2Ni2AsP", "space_group": "P-6m2", "property": "magnetic moments under pressure", "method": {"name": "r²SCAN, from cells of slightly less and more volume with the shape and atoms relaxed, at 0 K", "program": "dft", "known_error": "In our tests of r²SCAN on three strongly magnetic metals, the net moment's fall with pressure was within 12% of the measured one in two of them, but three times too small in YFe₂, and in 29 crystals whose d ln m/d ln V was 1 or more, another meta-GGA found no magnetic order in half, and typically differed by a factor of two in the rest."}, "caution": "The crystal's structure or ground state is in some doubt; see the notes after the results.", "structure": {"cell": {"a": 3.982, "c": 9.049}, "sites": [["Sr", "2g", 0, 0, 0.2429], ["Ni", "1c", "1/3", "2/3", 0], ["Ni", "1f", "2/3", "1/3", 0.5], ["As", "1d", "1/3", "2/3", 0.5], ["P", "1e", "2/3", "1/3", 0]], "relaxed_in": "r²SCAN", "starting_structure": "a calculated one from the Open Quantum Materials Database"}, "values": {"log_moment_slope_with_log_volume": null, "hydrostatic_bulk_modulus_GPa": 77.6}, "ground_state": {"method": "r²SCAN", "program": "dft", "energy_above_hull_meV_per_atom": 68, "magnetic_order": "ferromagnetic", "kind_of_order_is_decided_in_this_method": false}, "notes_on_the_results": {"notes": ["With 2% less and more volume (steps of 0.02 in ln V), and the shape and atoms relaxed, in the same magnetic order, the pressure changes by +1.62 and −1.48 GPa, which is a bulk modulus of 77.6 GPa. Each 1% of volume changes a by 0.26% and c by 0.47%.", "The moments are too weak for a slope, at 0.039 μB per atom. From the squeezed cell to the stretched one, the integral of the spin density's size is 0.038, 0.039 and 0.039 μB per atom.", "The remaining notes are on the crystal's structure and ground state.", "The magnetic order is undecided, since the lowest states are too close to rank with confidence. DFT often gives a metal weak moments that the real one lacks, so this one's may not be real."]}, "run_times": {"this_property": ["r²SCAN relaxation in a fixed cell, 6 runs (6 atoms, 882 k-points, spin-polarised): from 17 s (1 step) to 68 s (3 steps) on 16 vCPUs (Intel Xeon), summing to 4.3 min."]}}